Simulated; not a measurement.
{"series": "A radical breaks one of a surface atom's bonds (the etchant: F; the surface: Si(100)-(2×1), with one F on each dimer atom; the site: 1; the atom's end groups at first: F; the atom that the radical attacks: the reacting one; the reacting element: C; the kind of bond: one to the solid; the earlier steps' gas: F₂)", "what_changes": "the number of earlier steps on that atom, and where an atom has unlike bonds the one that breaks", "about": "These values are gathered from the members' own records, and the series may have further members that aren't given here. A pair of members is compared in the methods that have both. The methods disagree on it if two put it in opposite orders, each by more than any stated margin, and it's otherwise too close to tell if one is within that margin. Signs are counted likewise. A percentage is null where the mean size is within the margin. Agreement between methods doesn't show that they're right.", "quantities": [{"quantity": "the reaction energy, in eV", "methods_and_checks": ["Plane-wave PAW DFT on slabs in the DFT code, with no zero-point terms. A learned potential proposed the structures, r²SCAN+rVV10 converged them, and any other method is a single point on those. For five abstractions of H from silanes and germane by H or Br atoms in the gas, whose measured activation energies are 0.03 to 0.22 eV, r²SCAN+rVV10 and HSE06-D3(BJ) gave no barrier, and CCSD(T) on r²SCAN+rVV10's paths was 67% too low, so all missed our mark. The highest step of one atom's removal didn't predict the measured activation energies of eight whole etches of Si and SiO₂, and missed our mark. Three of those, all by halogens or their atoms, had a stage for which no path to a stable product was found, and the other five were off by 0.8 eV on average (about 80%). RPBE has no dispersion term, so can put a state that dispersion binds, as it does a large adsorbed molecule, far too high. The methods' agreement is therefore also counted without it."], "members": [{"member": "0, (*Si)₂(*SiF)CF, bond to *Si (a back bond)", "note": "Its own record lists a doubt. A search for the etchant's first reaction there has a record of its own.", "r²SCAN+rVV10": -2.16, "HSE06-D3(BJ)": -1.99, "rev-vdW-DF2": -2.28, "RPBE": -1.78}, {"member": "0, (*Si)₂(*SiF)CF, bond to *SiF (a dimer bond)", "note": "Its own record lists a doubt. It's to the lowest product found.", "r²SCAN+rVV10": -2.64, "HSE06-D3(BJ)": -2.46, "rev-vdW-DF2": -2.79, "RPBE": -2.22}, {"member": "1, (*Si)₂CF₂, bond to *Si (a back bond)", "note": "Its own record lists a doubt. A search for the etchant's first reaction there has a record of its own.", "r²SCAN+rVV10": -2.79, "HSE06-D3(BJ)": -2.7, "rev-vdW-DF2": -2.84, "RPBE": -2.43}, {"member": "2, (*Si)CF₃, bond to *Si (a back bond)", "note": "Its own record lists a doubt. A search for the etchant's first reaction there has a record of its own. Earlier steps left its group in a pit, and the value includes the relief of any strain there.", "r²SCAN+rVV10": -3.17, "HSE06-D3(BJ)": -3.38, "rev-vdW-DF2": -3.4, "RPBE": -3.95}], "agreement": {"margin": 0.03, "all methods but RPBE": {"on_each_member's_sign": {"agree": 4, "disagree": 0}, "on_each_pair's_order": {"agree": 6, "disagree": 0}}, "all methods": {"on_each_member's_sign": {"agree": 4, "disagree": 0}, "on_each_pair's_order": {"agree": 6, "disagree": 0}}, "HSE06-D3(BJ) against r²SCAN+rVV10": {"on_each_member's_sign": {"agree": 4, "disagree": 0}, "on_each_pair's_order": {"agree": 6, "disagree": 0}, "mean_difference": 0.0575, "mean_absolute_difference_as_percent_of_the_mean_size": 6.0, "mean_absolute_difference_in_changes_between_members_as_percent_of_their_mean_size": 39.3}, "rev-vdW-DF2 against r²SCAN+rVV10": {"on_each_member's_sign": {"agree": 4, "disagree": 0}, "on_each_pair's_order": {"agree": 6, "disagree": 0}, "mean_difference": -0.137, "mean_absolute_difference_as_percent_of_the_mean_size": 5.1, "mean_absolute_difference_in_changes_between_members_as_percent_of_their_mean_size": 17.9}, "RPBE against r²SCAN+rVV10": {"on_each_member's_sign": {"agree": 4, "disagree": 0}, "on_each_pair's_order": {"agree": 6, "disagree": 0}, "mean_difference": 0.095, "mean_absolute_difference_as_percent_of_the_mean_size": 18.0, "mean_absolute_difference_in_changes_between_members_as_percent_of_their_mean_size": 113.8}}}]}